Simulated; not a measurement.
{"series": "Ions by the loss of X from TiX4, in the gas", "what_changes": "the ligand X", "about": "These values are gathered from the members' own records, and the series may have further members that aren't given here. A pair of members is compared in the methods that have both. The methods disagree on it if two put it in opposite orders, each by more than any stated margin, and it's otherwise too close to tell if one is within that margin. Signs are counted likewise. A percentage is null where the mean size is within the margin. Agreement between methods doesn't show that they're right.", "quantities": [{"quantity": "the threshold at 0 K of dissociative attachment, with the electron on what is lost, in eV", "methods_and_checks": ["A threshold is the least energy that an electron has to bring for the parts at rest, with no barrier or resonance calculated, and a negative one means that the step gives out energy. Single points in PySCF, in a triple-zeta basis with diffuse functions (quadruple zeta for CCSD(T)), on ωB97X-D3(BJ) structures, with a shared spin–orbit shift and, unless the value is vertical, zero-point energy. A member may never have been made. Each ion has the lowest form that any start reached. Other isomers weren't searched for, and may lie lower. Thresholds of attachment aren't checked against measurements."], "members": [{"member": "e⁻ + TiH4 → TiH3 + H⁻ (X = H)", "ωB97M-V": 1.49, "PBE0-D3(BJ)": 1.61, "r²SCAN-D4": 1.76, "B2GP-PLYP-D3(BJ)": 1.76, "CCSD(T)": 1.66}, {"member": "e⁻ + TiMe4 → TiMe3 + CH3⁻ (X = Me)", "ωB97M-V": 2.55, "PBE0-D3(BJ)": 2.68, "r²SCAN-D4": 2.81, "B2GP-PLYP-D3(BJ)": 2.78, "CCSD(T)": 2.73}, {"member": "e⁻ + TiEt4 → TiEt3 + C2H5⁻ (X = Et)", "note": "TiEt3 has 1 further Ti–H contact at a bonding distance (2.10 Å).", "ωB97M-V": 2.74, "PBE0-D3(BJ)": 2.85, "r²SCAN-D4": 2.92, "B2GP-PLYP-D3(BJ)": 3.03}, {"member": "e⁻ + Ti(vinyl)4 → Ti(vinyl)3 + C2H3⁻ (X = vinyl, vinyl)", "note": "Ti(vinyl)3 has 3 further Ti–C contacts at a bonding distance (2.35, 2.39, 2.43 Å) and 3 further Ti–H contacts at a bonding distance (2.05, 2.13, 2.17 Å).", "ωB97M-V": 1.81, "PBE0-D3(BJ)": 2.01, "r²SCAN-D4": 2.09, "B2GP-PLYP-D3(BJ)": 2.24, "CCSD(T)": 2.09}, {"member": "e⁻ + Ti(SiH3)4 → Ti(SiH3)3 + SiH3⁻ (X = SiH3, silyl)", "note": "ωB97M-V is 0.38 eV from CCSD(T) for this value, so the main value is unsure.", "ωB97M-V": 0.12, "PBE0-D3(BJ)": 0.33, "r²SCAN-D4": 0.5, "B2GP-PLYP-D3(BJ)": 0.71, "CCSD(T)": 0.5}, {"member": "e⁻ + TiF4 → TiF3 + F⁻ (X = F)", "ωB97M-V": 2.24, "PBE0-D3(BJ)": 2.37, "r²SCAN-D4": 2.73, "B2GP-PLYP-D3(BJ)": 2.35, "CCSD(T)": 2.42}, {"member": "e⁻ + TiCl4 → TiCl3 + Cl⁻ (X = Cl)", "note": "ωB97M-V is 0.41 eV from CCSD(T) for this value, so the main value is unsure. CCSD(T) is unsure, since its triples move it by 0.64 eV for this value.", "ωB97M-V": 0.03, "PBE0-D3(BJ)": 0.27, "r²SCAN-D4": 0.58, "B2GP-PLYP-D3(BJ)": 0.51, "CCSD(T)": 0.44}, {"member": "e⁻ + TiBr4 → TiBr3 + Br⁻ (X = Br)", "note": "ωB97M-V is 0.48 eV from CCSD(T) for this value, so the main value is unsure. CCSD(T) is unsure, since its triples move it by 0.75 eV for this value.", "ωB97M-V": -0.39, "PBE0-D3(BJ)": -0.11, "r²SCAN-D4": 0.19, "B2GP-PLYP-D3(BJ)": 0.31, "CCSD(T)": 0.09}, {"member": "e⁻ + TiI4 → TiI3 + I⁻ (X = I)", "note": "ωB97M-V is 0.57 eV from CCSD(T) for this value, so the main value is unsure. CCSD(T) is unsure, since its triples move it by 0.90 eV for this value.", "ωB97M-V": -0.89, "PBE0-D3(BJ)": -0.53, "r²SCAN-D4": -0.31, "B2GP-PLYP-D3(BJ)": 0.16, "CCSD(T)": -0.32}, {"member": "e⁻ + Ti(NCO)4 → Ti(NCO)3 + NCO⁻ (X = NCO, isocyanato)", "ωB97M-V": 0.41, "PBE0-D3(BJ)": 0.7, "r²SCAN-D4": 1.01, "B2GP-PLYP-D3(BJ)": 0.79}, {"member": "e⁻ + Ti(NH2)4 → Ti(NH2)3 + NH2⁻ (X = NH2, amido)", "ωB97M-V": 2.85, "PBE0-D3(BJ)": 2.98, "r²SCAN-D4": 3.12, "B2GP-PLYP-D3(BJ)": 3.08, "CCSD(T)": 3.07}, {"member": "e⁻ + Ti(NHMe)4 → Ti(NHMe)3 + NHMe⁻ (X = NHMe, methylamido)", "ωB97M-V": 2.97, "PBE0-D3(BJ)": 3.08, "r²SCAN-D4": 3.19, "B2GP-PLYP-D3(BJ)": 3.29}, {"member": "e⁻ + Ti(NMe2)4 → Ti(NMe2)3 + NMe2⁻ (X = NMe2, dimethylamido)", "ωB97M-V": 2.79, "PBE0-D3(BJ)": 2.86, "r²SCAN-D4": 2.93, "B2GP-PLYP-D3(BJ)": 3.17}, {"member": "e⁻ + Ti(NEtMe)4 → Ti(NEtMe)3 + NEtMe⁻ (X = NEtMe, ethylmethylamido)", "ωB97M-V": 2.68, "PBE0-D3(BJ)": 2.76, "r²SCAN-D4": 2.81, "B2GP-PLYP-D3(BJ)": 3.07}, {"member": "e⁻ + Ti(NEt2)4 → Ti(NEt2)3 + NEt2⁻ (X = NEt2, diethylamido)", "ωB97M-V": 2.53, "PBE0-D3(BJ)": 2.59, "r²SCAN-D4": 2.61, "B2GP-PLYP-D3(BJ)": 2.92}, {"member": "e⁻ + Ti(OH)4 → Ti(OH)3 + OH⁻ (X = OH, hydroxo)", "ωB97M-V": 2.64, "PBE0-D3(BJ)": 2.81, "r²SCAN-D4": 3.05, "B2GP-PLYP-D3(BJ)": 2.79, "CCSD(T)": 2.8}, {"member": "e⁻ + Ti(OMe)4 → Ti(OMe)3 + OCH3⁻ (X = OMe, methoxo)", "ωB97M-V": 2.35, "PBE0-D3(BJ)": 2.43, "r²SCAN-D4": 2.66, "B2GP-PLYP-D3(BJ)": 2.62, "CCSD(T)": 2.62}, {"member": "e⁻ + Ti(OEt)4 → Ti(OEt)3 + OEt⁻ (X = OEt, ethoxo)", "ωB97M-V": 2.3, "PBE0-D3(BJ)": 2.37, "r²SCAN-D4": 2.56, "B2GP-PLYP-D3(BJ)": 2.58}, {"member": "e⁻ + Ti(OiPr)4 → Ti(OiPr)3 + OiPr⁻ (X = OiPr, isopropoxo)", "ωB97M-V": 2.3, "PBE0-D3(BJ)": 2.37, "r²SCAN-D4": 2.53, "B2GP-PLYP-D3(BJ)": 2.58}, {"member": "e⁻ + Ti(OtBu)4 → Ti(OtBu)3 + OtBu⁻ (X = OtBu, tert-butoxo)", "ωB97M-V": 2.34, "PBE0-D3(BJ)": 2.41, "r²SCAN-D4": 2.56, "B2GP-PLYP-D3(BJ)": 2.63}, {"member": "e⁻ + Ti(SH)4 → Ti(SH)3 + SH⁻ (X = SH, sulfanyl)", "note": "ωB97M-V is 0.43 eV from CCSD(T) for this value, so the main value is unsure. CCSD(T) is unsure, since its triples move it by 0.64 eV for this value.", "ωB97M-V": 0.56, "PBE0-D3(BJ)": 0.83, "r²SCAN-D4": 1.05, "B2GP-PLYP-D3(BJ)": 1.18, "CCSD(T)": 0.99}, {"member": "e⁻ + Ti(SMe)4 → Ti(SMe)3 + SMe⁻ (X = SMe, methanethiolato)", "note": "Ti(SMe)3 has 1 further Ti–H contact at a bonding distance (2.12 Å).", "ωB97M-V": 0.95, "PBE0-D3(BJ)": 1.24, "r²SCAN-D4": 1.45, "B2GP-PLYP-D3(BJ)": 1.67}], "agreement": {"margin": 0.05, "all methods": {"on_each_member's_sign": {"agree": 19, "disagree": 2, "too_close_to_tell": 1}, "on_each_pair's_order": {"agree": 203, "disagree": 12, "too_close_to_tell": 16}}, "PBE0-D3(BJ) against ωB97M-V": {"on_each_member's_sign": {"agree": 21, "disagree": 0, "too_close_to_tell": 1}, "on_each_pair's_order": {"agree": 217, "disagree": 0, "too_close_to_tell": 14}, "mean_difference": 0.161, "mean_absolute_difference_as_percent_of_the_mean_size": 8.9, "mean_absolute_difference_in_changes_between_members_as_percent_of_their_mean_size": 7.8}, "r²SCAN-D4 against ωB97M-V": {"on_each_member's_sign": {"agree": 20, "disagree": 1, "too_close_to_tell": 1}, "on_each_pair's_order": {"agree": 209, "disagree": 8, "too_close_to_tell": 14}, "mean_difference": 0.338, "mean_absolute_difference_as_percent_of_the_mean_size": 18.6, "mean_absolute_difference_in_changes_between_members_as_percent_of_their_mean_size": 14.1}, "B2GP-PLYP-D3(BJ) against ωB97M-V": {"on_each_member's_sign": {"agree": 19, "disagree": 2, "too_close_to_tell": 1}, "on_each_pair's_order": {"agree": 216, "disagree": 2, "too_close_to_tell": 13}, "mean_difference": 0.402, "mean_absolute_difference_as_percent_of_the_mean_size": 22.2, "mean_absolute_difference_in_changes_between_members_as_percent_of_their_mean_size": 17.6}, "CCSD(T) against ωB97M-V": {"on_each_member's_sign": {"agree": 10, "disagree": 1, "too_close_to_tell": 1}, "on_each_pair's_order": {"agree": 66, "disagree": 0}, "mean_difference": 0.311, "mean_absolute_difference_as_percent_of_the_mean_size": 20.8, "mean_absolute_difference_in_changes_between_members_as_percent_of_their_mean_size": 10.4}}}, {"quantity": "the threshold at 0 K of dissociative ionisation, in eV", "methods_and_checks": ["A threshold is the least energy that an electron has to bring for the parts at rest, with no barrier or resonance calculated, and a negative one means that the step gives out energy. Single points in PySCF, in a triple-zeta basis with diffuse functions (quadruple zeta for CCSD(T)), on ωB97X-D3(BJ) structures, with a shared spin–orbit shift and, unless the value is vertical, zero-point energy. A member may never have been made. Each ion has the lowest form that any start reached. Other isomers weren't searched for, and may lie lower. The check that follows covers only the members that are marked as within it. On 16 measured thresholds of dissociative ionisation (of halomethanes, three hydrides and three carbonyls), ωB97M-V is off by a mean of 0.25 eV (2.1%), which passes the limit of 3% that was set beforehand, as do its trends."], "members": [{"member": "e⁻ + TiH4 → TiH3⁺ (rearranged) + H + 2 e⁻ (X = H)", "note": "TiH3⁺ has 1 new H–H contact at a bonding distance (0.77 Å). So this value isn't comparable with an intact ion's.", "ωB97M-V": 9.32, "PBE0-D3(BJ)": 9.24, "r²SCAN-D4": 9.64, "B2GP-PLYP-D3(BJ)": 9.27, "CCSD(T)": 9.62}, {"member": "e⁻ + TiMe4 → TiMe3⁺ + CH3 + 2 e⁻ (X = Me)", "ωB97M-V": 9.59, "PBE0-D3(BJ)": 9.51, "r²SCAN-D4": 9.45, "B2GP-PLYP-D3(BJ)": 9.59, "CCSD(T)": 9.69}, {"member": "e⁻ + TiEt4 → TiEt3⁺ (rearranged) + C2H5 + 2 e⁻ (X = Et)", "note": "TiEt3⁺ has 2 new Ti–C contacts at a bonding distance (2.43 Å) and 2 new Ti–H contacts at a bonding distance (2.05 Å). So this value isn't comparable with an intact ion's.", "ωB97M-V": 8.0, "PBE0-D3(BJ)": 7.85, "r²SCAN-D4": 7.75, "B2GP-PLYP-D3(BJ)": 7.96}, {"member": "e⁻ + Ti(vinyl)4 → Ti(vinyl)3⁺ + C2H3 + 2 e⁻ (X = vinyl, vinyl)", "ωB97M-V": 8.75, "PBE0-D3(BJ)": 8.7, "r²SCAN-D4": 8.58, "B2GP-PLYP-D3(BJ)": 8.79, "CCSD(T)": 8.85}, {"member": "e⁻ + Ti(SiH3)4 → Ti(SiH3)3⁺ (rearranged) + SiH3 + 2 e⁻ (X = SiH3, silyl)", "note": "Ti(SiH3)3⁺ has 3 new Ti–H contacts at a bonding distance (1.93, 1.94 Å) and 1 new Si–Si contact at a bonding distance (2.32 Å). So this value isn't comparable with an intact ion's. ωB97M-V is 0.48 eV from CCSD(T) for this value, so the main value is unsure.", "ωB97M-V": 7.1, "PBE0-D3(BJ)": 7.11, "r²SCAN-D4": 7.36, "B2GP-PLYP-D3(BJ)": 7.56, "CCSD(T)": 7.58}, {"member": "e⁻ + TiF4 → TiF3⁺ + F + 2 e⁻ (X = F)", "ωB97M-V": 15.04, "PBE0-D3(BJ)": 14.96, "r²SCAN-D4": 15.06, "B2GP-PLYP-D3(BJ)": 15.06, "CCSD(T)": 15.17}, {"member": "e⁻ + TiCl4 → TiCl3⁺ + Cl + 2 e⁻ (X = Cl)", "ωB97M-V": 12.79, "PBE0-D3(BJ)": 12.77, "r²SCAN-D4": 12.82, "B2GP-PLYP-D3(BJ)": 12.77, "CCSD(T)": 12.82}, {"member": "e⁻ + TiBr4 → TiBr3⁺ + Br + 2 e⁻ (X = Br)", "ωB97M-V": 11.78, "PBE0-D3(BJ)": 11.84, "r²SCAN-D4": 11.9, "B2GP-PLYP-D3(BJ)": 11.84, "CCSD(T)": 11.85}, {"member": "e⁻ + TiI4 → TiI3⁺ + I + 2 e⁻ (X = I)", "note": "The spin–orbit shift, which is only rough for a transition metal's ions, is 0.32 eV for this value.", "ωB97M-V": 10.65, "PBE0-D3(BJ)": 10.73, "r²SCAN-D4": 10.7, "B2GP-PLYP-D3(BJ)": 10.73, "CCSD(T)": 10.61}, {"member": "e⁻ + Ti(NCO)4 → Ti(NCO)3⁺ + NCO + 2 e⁻ (X = NCO, isocyanato)", "ωB97M-V": 12.33, "PBE0-D3(BJ)": 12.34, "r²SCAN-D4": 12.28, "B2GP-PLYP-D3(BJ)": 12.47}, {"member": "e⁻ + Ti(NH2)4 → Ti(NH2)3⁺ + NH2 + 2 e⁻ (X = NH2, amido)", "ωB97M-V": 10.01, "PBE0-D3(BJ)": 9.89, "r²SCAN-D4": 9.84, "B2GP-PLYP-D3(BJ)": 9.99, "CCSD(T)": 10.18}, {"member": "e⁻ + Ti(NHMe)4 → Ti(NHMe)3⁺ + NHMe + 2 e⁻ (X = NHMe, methylamido)", "ωB97M-V": 9.3, "PBE0-D3(BJ)": 9.16, "r²SCAN-D4": 9.08, "B2GP-PLYP-D3(BJ)": 9.26}, {"member": "e⁻ + Ti(NMe2)4 → Ti(NMe2)3⁺ + NMe2 + 2 e⁻ (X = NMe2, dimethylamido)", "ωB97M-V": 9.01, "PBE0-D3(BJ)": 8.86, "r²SCAN-D4": 8.73, "B2GP-PLYP-D3(BJ)": 8.93}, {"member": "e⁻ + Ti(NEtMe)4 → Ti(NEtMe)3⁺ (rearranged) + NEtMe + 2 e⁻ (X = NEtMe, ethylmethylamido)", "note": "Ti(NEtMe)3⁺ has 3 new Ti–C contacts at a bonding distance (2.66 Å). So this value isn't comparable with an intact ion's.", "ωB97M-V": 8.66, "PBE0-D3(BJ)": 8.46, "r²SCAN-D4": 8.33, "B2GP-PLYP-D3(BJ)": 8.55}, {"member": "e⁻ + Ti(OH)4 → Ti(OH)3⁺ + OH + 2 e⁻ (X = OH, hydroxo)", "ωB97M-V": 11.81, "PBE0-D3(BJ)": 11.73, "r²SCAN-D4": 11.79, "B2GP-PLYP-D3(BJ)": 11.81, "CCSD(T)": 11.95}, {"member": "e⁻ + Ti(OMe)4 → Ti(OMe)3⁺ + OCH3 + 2 e⁻ (X = OMe, methoxo)", "ωB97M-V": 10.58, "PBE0-D3(BJ)": 10.44, "r²SCAN-D4": 10.45, "B2GP-PLYP-D3(BJ)": 10.55, "CCSD(T)": 10.72}, {"member": "e⁻ + Ti(OEt)4 → Ti(OEt)3⁺ + OEt + 2 e⁻ (X = OEt, ethoxo)", "note": "OEt keeps 1 imaginary mode, of up to 64i cm⁻¹, which pushing the atoms that way didn't remove.", "ωB97M-V": 10.44, "PBE0-D3(BJ)": 10.28, "r²SCAN-D4": 10.26, "B2GP-PLYP-D3(BJ)": 10.43}, {"member": "e⁻ + Ti(OiPr)4 → Ti(OiPr)3⁺ + OiPr + 2 e⁻ (X = OiPr, isopropoxo)", "ωB97M-V": 10.47, "PBE0-D3(BJ)": 10.29, "r²SCAN-D4": 10.26, "B2GP-PLYP-D3(BJ)": 10.44}, {"member": "e⁻ + Ti(OtBu)4 → Ti(OtBu)3⁺ + OtBu + 2 e⁻ (X = OtBu, tert-butoxo)", "ωB97M-V": 10.47, "PBE0-D3(BJ)": 10.26, "r²SCAN-D4": 10.23, "B2GP-PLYP-D3(BJ)": 10.42}, {"member": "e⁻ + Ti(SH)4 → Ti(SH)3⁺ + SH + 2 e⁻ (X = SH, sulfanyl)", "ωB97M-V": 10.83, "PBE0-D3(BJ)": 10.83, "r²SCAN-D4": 10.78, "B2GP-PLYP-D3(BJ)": 10.79, "CCSD(T)": 10.85}, {"member": "e⁻ + Ti(SMe)4 → Ti(SMe)3⁺ + SMe + 2 e⁻ (X = SMe, methanethiolato)", "ωB97M-V": 9.88, "PBE0-D3(BJ)": 9.87, "r²SCAN-D4": 9.84, "B2GP-PLYP-D3(BJ)": 9.94}], "agreement": {"margin": 0.05, "all methods": {"on_each_member's_sign": {"agree": 21, "disagree": 0}, "on_each_pair's_order": {"agree": 202, "disagree": 3, "too_close_to_tell": 5}}, "PBE0-D3(BJ) against ωB97M-V": {"on_each_member's_sign": {"agree": 21, "disagree": 0}, "on_each_pair's_order": {"agree": 204, "disagree": 0, "too_close_to_tell": 6}, "mean_difference": -0.0805, "mean_absolute_difference_as_percent_of_the_mean_size": 0.9, "mean_absolute_difference_in_changes_between_members_as_percent_of_their_mean_size": 5.0}, "r²SCAN-D4 against ωB97M-V": {"on_each_member's_sign": {"agree": 21, "disagree": 0}, "on_each_pair's_order": {"agree": 203, "disagree": 1, "too_close_to_tell": 6}, "mean_difference": -0.08, "mean_absolute_difference_as_percent_of_the_mean_size": 1.5, "mean_absolute_difference_in_changes_between_members_as_percent_of_their_mean_size": 9.8}, "B2GP-PLYP-D3(BJ) against ωB97M-V": {"on_each_member's_sign": {"agree": 21, "disagree": 0}, "on_each_pair's_order": {"agree": 204, "disagree": 0, "too_close_to_tell": 6}, "mean_difference": 0.0162, "mean_absolute_difference_as_percent_of_the_mean_size": 0.6, "mean_absolute_difference_in_changes_between_members_as_percent_of_their_mean_size": 5.2}, "CCSD(T) against ωB97M-V": {"on_each_member's_sign": {"agree": 12, "disagree": 0}, "on_each_pair's_order": {"agree": 64, "disagree": 1, "too_close_to_tell": 1}, "mean_difference": 0.137, "mean_absolute_difference_as_percent_of_the_mean_size": 1.3, "mean_absolute_difference_in_changes_between_members_as_percent_of_their_mean_size": 6.3}}}, {"quantity": "the threshold at 0 K of dissociative attachment, with the electron on what remains, in eV", "methods_and_checks": ["A threshold is the least energy that an electron has to bring for the parts at rest, with no barrier or resonance calculated, and a negative one means that the step gives out energy. Single points in PySCF, in a triple-zeta basis with diffuse functions (quadruple zeta for CCSD(T)), on ωB97X-D3(BJ) structures, with a shared spin–orbit shift and, unless the value is vertical, zero-point energy. A member may never have been made. Each ion has the lowest form that any start reached. Other isomers weren't searched for, and may lie lower. Thresholds of attachment aren't checked against measurements."], "members": [{"member": "e⁻ + TiH4 → TiH3⁻ + H (X = H)", "ωB97M-V": 1.05, "PBE0-D3(BJ)": 1.01, "r²SCAN-D4": 1.29, "B2GP-PLYP-D3(BJ)": 1.18, "CCSD(T)": 1.27}, {"member": "e⁻ + TiMe4 → TiMe3⁻ + CH3 (X = Me)", "note": "The singlet of TiMe3⁻ lies too close to its triplet to be sure of its spin.", "ωB97M-V": 2.08, "PBE0-D3(BJ)": 2.13, "r²SCAN-D4": 2.3, "B2GP-PLYP-D3(BJ)": 2.28, "CCSD(T)": 2.3}, {"member": "e⁻ + TiEt4 → TiEt3⁻ (rearranged) + C2H5 (X = Et)", "note": "TiEt3⁻ has 1 stretched or broken Ti–H bond (3.38 Å). So this value isn't comparable with an intact ion's. The methods disagree on the spin of TiEt3⁻: the singlet is lower in r²SCAN-D4, by up to 0.02 eV. The relaxed TiEt3⁻ is taken as the triplet in every method.", "ωB97M-V": 2.03, "PBE0-D3(BJ)": 2.06, "r²SCAN-D4": 2.21, "B2GP-PLYP-D3(BJ)": 2.33}, {"member": "e⁻ + Ti(vinyl)4 → Ti(vinyl)3⁻ (rearranged) + C2H3 (X = vinyl, vinyl)", "note": "Ti(vinyl)3⁻ has 2 stretched or broken Ti–H bonds (3.19, 3.50 Å). So this value isn't comparable with an intact ion's. The methods disagree on the spin of Ti(vinyl)3⁻: the singlet is lower in B2GP-PLYP-D3(BJ), by up to 0.30 eV. The relaxed Ti(vinyl)3⁻ is taken as the triplet in every method. ωB97M-V is 0.40 eV from CCSD(T) for this value, so the main value is unsure.", "ωB97M-V": 1.9, "PBE0-D3(BJ)": 1.97, "r²SCAN-D4": 2.07, "B2GP-PLYP-D3(BJ)": 2.35, "CCSD(T)": 2.3}, {"member": "e⁻ + Ti(SiH3)4 → Ti(SiH3)3⁻ + SiH3 (X = SiH3, silyl)", "note": "ωB97M-V is 0.48 eV from CCSD(T) for this value, so the main value is unsure. CCSD(T) is unsure, since its triples move it by 0.68 eV for this value.", "ωB97M-V": -1.21, "PBE0-D3(BJ)": -0.98, "r²SCAN-D4": -0.72, "B2GP-PLYP-D3(BJ)": -0.58, "CCSD(T)": -0.73}, {"member": "e⁻ + TiF4 → TiF3⁻ + F (X = F)", "note": "In the reference determinant of CCSD(T), TiF3⁻ is a mixture of spins (⟨S²⟩ is 0.57, against 0.00 for a pure singlet), which makes CCSD(T) less sure.", "ωB97M-V": 4.51, "PBE0-D3(BJ)": 4.7, "r²SCAN-D4": 5.16, "B2GP-PLYP-D3(BJ)": 4.79, "CCSD(T)": 4.78}, {"member": "e⁻ + TiCl4 → TiCl3⁻ + Cl (X = Cl)", "note": "ωB97M-V is 0.57 eV from CCSD(T) for this value, so the main value is unsure. CCSD(T) is unsure, since its triples move it by 1.02 eV for this value.", "ωB97M-V": 1.43, "PBE0-D3(BJ)": 1.76, "r²SCAN-D4": 2.32, "B2GP-PLYP-D3(BJ)": 2.01, "CCSD(T)": 2.0}, {"member": "e⁻ + TiBr4 → TiBr3⁻ + Br (X = Br)", "note": "ωB97M-V is 0.76 eV from CCSD(T) for this value, so the main value is unsure. CCSD(T) is unsure, since its triples move it by 1.19 eV for this value.", "ωB97M-V": 0.39, "PBE0-D3(BJ)": 0.9, "r²SCAN-D4": 1.49, "B2GP-PLYP-D3(BJ)": 1.36, "CCSD(T)": 1.15}, {"member": "e⁻ + TiI4 → TiI3⁻ + I (X = I)", "note": "ωB97M-V is 0.94 eV from CCSD(T) for this value, so the main value is unsure. CCSD(T) is unsure, since its triples move it by 1.41 eV for this value.", "ωB97M-V": -0.8, "PBE0-D3(BJ)": -0.13, "r²SCAN-D4": 0.35, "B2GP-PLYP-D3(BJ)": 0.65, "CCSD(T)": 0.13}, {"member": "e⁻ + Ti(NCO)4 → Ti(NCO)3⁻ + NCO (X = NCO, isocyanato)", "note": "ωB97M-V lies 0.36 eV outside the other functionals' range for this value, so the main value is unsure. In smaller compounds of transition metals where it did so, CCSD(T) usually lay towards the others.", "ωB97M-V": 1.69, "PBE0-D3(BJ)": 2.05, "r²SCAN-D4": 2.49, "B2GP-PLYP-D3(BJ)": 2.29}, {"member": "e⁻ + Ti(NH2)4 → Ti(NH2)3⁻ + NH2 (X = NH2, amido)", "note": "The methods disagree on the spin of Ti(NH2)3⁻: the triplet is lower in PBE0-D3(BJ) and B2GP-PLYP-D3(BJ), by up to 0.10 eV. The relaxed Ti(NH2)3⁻ is taken as the singlet in every method. In ωB97M-V, Ti(NH2)3⁻ is a mixture of spins (⟨S²⟩ is 0.34, against 0.00 for a pure singlet), and no energy is corrected for that.", "ωB97M-V": 3.66, "PBE0-D3(BJ)": 3.73, "r²SCAN-D4": 3.8, "B2GP-PLYP-D3(BJ)": 3.95, "CCSD(T)": 3.86}, {"member": "e⁻ + Ti(NHMe)4 → Ti(NHMe)3⁻ + NHMe (X = NHMe, methylamido)", "note": "The singlet of Ti(NHMe)3⁻ lies too close to its triplet to be sure of its spin.", "ωB97M-V": 3.5, "PBE0-D3(BJ)": 3.45, "r²SCAN-D4": 3.6, "B2GP-PLYP-D3(BJ)": 3.84}, {"member": "e⁻ + Ti(NMe2)4 → Ti(NMe2)3⁻ + NMe2 (X = NMe2, dimethylamido)", "note": "The singlet of Ti(NMe2)3⁻ lies too close to its triplet to be sure of its spin.", "ωB97M-V": 3.22, "PBE0-D3(BJ)": 3.18, "r²SCAN-D4": 3.32, "B2GP-PLYP-D3(BJ)": 3.68}, {"member": "e⁻ + Ti(NEtMe)4 → Ti(NEtMe)3⁻ + NEtMe (X = NEtMe, ethylmethylamido)", "ωB97M-V": 3.06, "PBE0-D3(BJ)": 3.05, "r²SCAN-D4": 3.15, "B2GP-PLYP-D3(BJ)": 3.59}, {"member": "e⁻ + Ti(OH)4 → Ti(OH)3⁻ + OH (X = OH, hydroxo)", "ωB97M-V": 4.17, "PBE0-D3(BJ)": 4.32, "r²SCAN-D4": 4.54, "B2GP-PLYP-D3(BJ)": 4.34, "CCSD(T)": 4.27}, {"member": "e⁻ + Ti(OMe)4 → Ti(OMe)3⁻ + OCH3 (X = OMe, methoxo)", "ωB97M-V": 3.75, "PBE0-D3(BJ)": 3.9, "r²SCAN-D4": 4.09, "B2GP-PLYP-D3(BJ)": 4.15, "CCSD(T)": 4.04}, {"member": "e⁻ + Ti(OEt)4 → Ti(OEt)3⁻ + OEt (X = OEt, ethoxo)", "note": "OEt keeps 1 imaginary mode, of up to 64i cm⁻¹, which pushing the atoms that way didn't remove.", "ωB97M-V": 3.73, "PBE0-D3(BJ)": 3.88, "r²SCAN-D4": 4.05, "B2GP-PLYP-D3(BJ)": 4.18}, {"member": "e⁻ + Ti(OiPr)4 → Ti(OiPr)3⁻ + OiPr (X = OiPr, isopropoxo)", "ωB97M-V": 3.87, "PBE0-D3(BJ)": 4.04, "r²SCAN-D4": 4.19, "B2GP-PLYP-D3(BJ)": 4.34}, {"member": "e⁻ + Ti(OtBu)4 → Ti(OtBu)3⁻ + OtBu (X = OtBu, tert-butoxo)", "ωB97M-V": 3.91, "PBE0-D3(BJ)": 4.08, "r²SCAN-D4": 4.21, "B2GP-PLYP-D3(BJ)": 4.4}, {"member": "e⁻ + Ti(SH)4 → Ti(SH)3⁻ + SH (X = SH, sulfanyl)", "note": "ωB97M-V is 0.62 eV from CCSD(T) for this value, so the main value is unsure. CCSD(T) is unsure, since its triples move it by 1.03 eV for this value.", "ωB97M-V": 0.87, "PBE0-D3(BJ)": 1.19, "r²SCAN-D4": 1.59, "B2GP-PLYP-D3(BJ)": 1.63, "CCSD(T)": 1.49}, {"member": "e⁻ + Ti(SMe)4 → Ti(SMe)3⁻ + SMe (X = SMe, methanethiolato)", "note": "ωB97M-V lies 0.37 eV outside the other functionals' range for this value, so the main value is unsure. In smaller compounds of transition metals where it did so, CCSD(T) usually lay towards the others.", "ωB97M-V": 1.21, "PBE0-D3(BJ)": 1.57, "r²SCAN-D4": 1.92, "B2GP-PLYP-D3(BJ)": 2.14}], "agreement": {"margin": 0.05, "all methods": {"on_each_member's_sign": {"agree": 20, "disagree": 1}, "on_each_pair's_order": {"agree": 194, "disagree": 10, "too_close_to_tell": 6}}, "PBE0-D3(BJ) against ωB97M-V": {"on_each_member's_sign": {"agree": 21, "disagree": 0}, "on_each_pair's_order": {"agree": 204, "disagree": 2, "too_close_to_tell": 4}, "mean_difference": 0.183, "mean_absolute_difference_as_percent_of_the_mean_size": 7.9, "mean_absolute_difference_in_changes_between_members_as_percent_of_their_mean_size": 11.2}, "r²SCAN-D4 against ωB97M-V": {"on_each_member's_sign": {"agree": 20, "disagree": 1}, "on_each_pair's_order": {"agree": 199, "disagree": 7, "too_close_to_tell": 4}, "mean_difference": 0.448, "mean_absolute_difference_as_percent_of_the_mean_size": 18.1, "mean_absolute_difference_in_changes_between_members_as_percent_of_their_mean_size": 19.8}, "B2GP-PLYP-D3(BJ) against ωB97M-V": {"on_each_member's_sign": {"agree": 20, "disagree": 1}, "on_each_pair's_order": {"agree": 198, "disagree": 5, "too_close_to_tell": 7}, "mean_difference": 0.518, "mean_absolute_difference_as_percent_of_the_mean_size": 20.9, "mean_absolute_difference_in_changes_between_members_as_percent_of_their_mean_size": 17.5}, "CCSD(T) against ωB97M-V": {"on_each_member's_sign": {"agree": 11, "disagree": 1}, "on_each_pair's_order": {"agree": 64, "disagree": 1, "too_close_to_tell": 1}, "mean_difference": 0.422, "mean_absolute_difference_as_percent_of_the_mean_size": 19.6, "mean_absolute_difference_in_changes_between_members_as_percent_of_their_mean_size": 13.1}}}]}